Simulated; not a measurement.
{"material": "PdBi₂ on diamond(001)", "family": "contacts to diamond", "design": {"semiconductor": "diamond", "face": "(001)", "contact": "PdBi2", "termination": null}, "name": "PdBi₂ on diamond(001)", "semiconductor": "diamond", "semiconductor_face": "(001)", "contact": "PdBi2", "contact_structure": "relaxed from COD 9012855", "contact_space_group": "C2/m", "spin": "none, so any magnetic order is left out", "terminating_element": null, "segregated_element": null, "method": "Periodic cells of alternating semiconductor and contact, each with two interfaces and its own orientation of the contact, which takes the strain. The learned potential PET-MAD chose each cell's endings and arrangement. Our DFT code then relaxed all but the semiconductor's middle in r²SCAN (PAW, 480 eV). A barrier joins r²SCAN's Fermi level to the bulk's HSE06 band edges through the electrostatic potential in that middle, with spin–orbit coupling in the valence edge. It and the interface energy are means of the cell's two interfaces. The interface energy is against the bulk semiconductor and the strained contact, whose strain energy is the learned potential's, at the chemical potentials given, which are in the middle of any range that is left free, and against the pure element for any added atoms. That with no reservoir has each cell at the potentials that favour it least, of those that the two crystals allow. A relaxation has settled once its forces are under 0.12 eV/Å and the next step promises under 0.03 eV, or once they are under 0.35 eV/Å and two steps have gained under 0.03 eV.", "check_against_measurements": {"summary": "This method failed its comparison with measurements on such contacts. Against published hole barriers of 38 contacts on bare or terminated diamond, it was 0.62 eV off (root mean square), and 0.31 eV too high on average. The difference between two contacts or terminations was 0.66 eV off, which ties with the 0.67 eV of predicting none. Compounds and interface energies are unchecked. That comparison came before terminated faces were made to keep their order, and a rerun of most of those cases was no better. The calculated gap is 5.30 eV, against a measured 5.47 (as quoted by Baumann and Nemanich, Journal of Applied Physics 83, 2072, 1998). So these values are this method's, and aren't known to be a real contact's.", "properties": {}}, "notes": ["every interface is clean and at 0 K; the search lets the outer 3 to 4 Å of each crystal mix, which for a reactive metal can take up most or all of the contact, as that may be only 11 Å thick", "the search is short and can miss the lowest arrangement, and the barriers have no image lowering or band bending", "the k-mesh is shifted to leave out the zone's centre, so states at a band's very edge aren't sampled; a negative barrier means that the Fermi level lies in the band, and its size is rough", "VASP supplied the band edges' small steps from the k-mesh to the true extrema, and the spin–orbit shift"], "electron_barrier_eV": 4.26, "hole_barrier_eV": 1.03, "hse06_band_gap_eV": 5.3, "interface_energy_J_per_m2": 4.39, "interface_energy_with_no_reservoir_J_per_m2": 4.5, "values_are": "means over the cells", "cells_without_a_result": 0, "barrier_standard_error_eV": 0.08, "barrier_standard_error_is": "from the 0.14 eV by which such a contact's cells usually scatter", "chemical_potentials_against_the_elements_eV": {"C": 0.0, "Pd": -0.3, "Bi": -0.15}, "cells": [{"contact_face": "(310)", "contact_strains_percent": [1.4, -2.7], "area_angstrom2": 50.7, "formula": "C160Bi18Pd11", "electron_barrier_eV": 4.3, "hole_barrier_eV": 1.0, "interface_energy_J_per_m2": 4.32, "k_mesh": [6, 4, 1], "largest_force_eV_per_angstrom": 0.268, "relaxation_settled": true, "thickest_mixed_layer_angstrom": 0.0, "contact_atoms": 29, "contact_atoms_over_3.6_angstrom_from_the_semiconductors": 18, "structure_from_the_learned_potential": {"lattice_angstrom": [[-2.518, 5.035, 0.0], [-7.553, -5.035, 0.0], [-0.491, -1.902, 32.903]], "species": ["Bi", "Bi", "Bi", "Pd", "Bi", "Pd", "Pd", "Bi", "Bi", "C", "C", "C", "C", "C", "C", "C", "C", "C", "C", "C", "C", "C", "C", "C", "C", "C", "C", "C", "C", "C", "C", "C", "C", "C", "C", "C", "C", "C", "C", "C", "C", "C", "C", "C", "C", "C", "C", "C", "C", "C", "C", "C", "C", "C", "C", "C", "C", "C", "C", "C", "C", "C", "C", "C", "C", "C", "C", "C", "C", "C", "C", "C", "C", "C", "C", "C", "C", "C", "C", "C", "C", "C", "C", "C", "C", "C", "C", "C", "C", "C", "C", "C", "C", "C", "C", "C", "C", "C", "C", "C", "C", "C", "C", "C", "C", "C", "C", "C", "C", "C", "C", "C", "C", "C", "C", "C", "C", "C", "C", "C", "C", "C", "C", "C", "C", "C", "C", "C", "C", "C", "C", "C", "C", "C", "C", "C", "C", "C", "C", "C", "C", "C", "C", "C", "C", "C", "C", "C", "C", "C", "C", "C", "C", "C", "C", "C", "C", "C", "C", "C", "C", "C", "C", "C", "C", "C", "C", "C", "C", "Pd", "Pd", "Pd", "Bi", "Bi", "Bi", "Bi", "Bi", "Bi", "Pd", "Pd", "Bi", "Bi", "Pd", "Bi", "Bi", "Pd", "Bi", "Bi", "Pd"], "cartesian_positions_angstrom": [[-7.312, 0.52, -14.748], [-0.71, 0.738, -14.446], [-3.794, -0.793, -14.22], [-6.346, -2.141, -14.214], [-2.909, 3.227, -11.904], [-5.04, -1.235, -11.774], [-2.565, 0.169, -11.723], [-6.27, 1.386, -11.673], [-7.483, -2.458, -11.515], [-2.513, 4.244, -9.747], [-7.521, 0.747, -9.719], [-7.536, -4.209, -9.722], [-5.045, -0.784, -9.714], [-5.063, 0.791, -9.665], [-2.514, 0.763, -9.668], [-2.519, -0.726, -9.667], [-7.55, -0.841, -9.676], [-6.278, -3.875, -8.937], [-3.791, 1.18, -8.939], [-3.784, -1.17, -8.936], [-3.767, 3.89, -8.932], [-1.243, 1.182, -8.92], [-8.817, -1.169, -8.918], [-6.292, -1.168, -8.893], [-6.298, 1.135, -8.865], [-6.296, 2.51, -8.093], [-3.78, 2.523, -8.122], [-1.263, 2.52, -8.096], [-6.281, -2.518, -8.104], [-8.808, -0.004, -7.92], [-3.794, 0.0, -7.91], [-1.246, 0.012, -7.908], [-6.292, -0.012, -7.882], [-7.546, -2.525, -7.176], [-2.525, 2.521, -7.178], [-5.032, 2.527, -7.178], [-5.036, -2.522, -7.171], [-2.522, 0.001, -7.078], [-7.545, -5.031, -7.068], [-7.553, -0.016, -7.063], [-5.038, 0.0, -7.048], [-7.553, -1.284, -6.223], [-2.52, 1.271, -6.237], [-2.516, 3.764, -6.232], [-5.032, 1.282, -6.222], [-2.518, -1.269, -6.23], [-7.548, 1.264, -6.233], [-7.555, -3.762, -6.226], [-5.028, -1.279, -6.223], [-3.775, 3.761, -5.345], [-6.295, 1.27, -5.339], [-6.288, -3.762, -5.346], [-8.812, -1.28, -5.344], [-1.264, 1.28, -5.342], [-3.774, -1.282, -5.335], [-3.771, 1.28, -5.341], [-6.29, -1.286, -5.34], [-1.259, 0.001, -4.461], [-3.774, 0.0, -4.458], [-8.814, -0.003, -4.458], [-6.294, -0.009, -4.458], [-1.26, 2.52, -4.441], [-3.776, 2.52, -4.443], [-6.294, -2.525, -4.44], [-6.292, 2.51, -4.44], [-2.518, 0.0, -3.561], [-2.518, 2.518, -3.561], [-10.071, 0.0, -3.561], [-7.553, -2.518, -3.561], [-7.553, 0.0, -3.561], [-5.036, -2.518, -3.561], [-5.036, 0.0, -3.561], [-5.036, 2.518, -3.561], [-2.518, 1.259, -2.67], [-2.518, 3.777, -2.67], [-7.553, -3.777, -2.67], [-7.553, -1.259, -2.67], [-7.553, 1.259, -2.67], [-5.036, -1.259, -2.67], [-5.036, 1.259, -2.67], [-2.518, -1.259, -2.67], [-3.777, 3.777, -1.78], [-1.259, 1.259, -1.78], [-8.812, -1.259, -1.78], [-6.294, -3.777, -1.78], [-6.294, -1.259, -1.78], [-6.294, 1.259, -1.78], [-3.777, -1.259, -1.78], [-3.777, 1.259, -1.78], [-1.259, 0.0, -0.89], [-1.259, 2.518, -0.89], [-8.812, 0.0, -0.89], [-6.294, -2.518, -0.89], [-6.294, 0.0, -0.89], [-6.294, 2.518, -0.89], [-3.777, 0.0, -0.89], [-3.777, 2.518, -0.89], [-2.518, 2.518, 0.0], [-10.071, 0.0, 0.0], [-7.553, -2.518, 0.0], [-7.553, 0.0, 0.0], [-5.036, -2.518, 0.0], [-5.036, 0.0, 0.0], [-5.036, 2.518, 0.0], [-2.518, 0.0, 0.0], [-2.518, 3.777, 0.89], [-7.553, -3.777, 0.89], [-7.553, -1.259, 0.89], [-7.553, 1.259, 0.89], [-5.036, -1.259, 0.89], [-5.036, 1.259, 0.89], [-2.518, -1.259, 0.89], [-2.518, 1.259, 0.89], [-1.259, 1.259, 1.78], [-8.812, -1.259, 1.78], [-6.294, -3.777, 1.78], [-6.294, -1.259, 1.78], [-6.294, 1.259, 1.78], [-3.777, -1.259, 1.78], [-3.777, 1.259, 1.78], [-3.777, 3.777, 1.78], [-8.812, -2.518, 2.67], [-8.812, 0.0, 2.67], [-6.294, -2.518, 2.67], [-6.294, 0.0, 2.67], [-6.294, 2.518, 2.67], [-3.777, 0.0, 2.67], [-3.777, 2.518, 2.67], [-1.259, 0.0, 2.67], [-10.071, 0.0, 3.561], [-7.553, -2.518, 3.561], [-7.553, 0.0, 3.561], [-5.036, -2.518, 3.561], [-5.036, 0.0, 3.561], [-5.036, 2.518, 3.561], [-2.518, 0.0, 3.561], [-2.518, 2.518, 3.561], [-7.55, 1.257, 4.398], [-7.549, -3.772, 4.396], [-2.518, 1.259, 4.4], [-5.029, 1.258, 4.407], [-7.563, -1.261, 4.503], [-5.04, -1.262, 4.507], [-2.525, 3.778, 4.509], [-2.523, -1.258, 4.507], [-6.286, -3.771, 5.234], [-1.262, 1.265, 5.232], [-6.3, 1.255, 5.239], [-3.764, 1.26, 5.247], [-6.303, -1.254, 5.44], [-8.82, -1.248, 5.436], [-3.778, -1.266, 5.441], [-3.784, 3.785, 5.442], [-8.802, 0.099, 6.248], [-6.285, -2.604, 6.247], [-6.302, 2.419, 6.261], [-1.26, 0.102, 6.246], [-6.303, 0.088, 6.264], [-1.266, 2.442, 6.245], [-3.767, 0.084, 6.255], [-3.767, 2.435, 6.257], [-7.551, -4.497, 6.972], [-7.553, -3.018, 6.969], [-5.029, 1.998, 6.996], [-5.032, 0.515, 6.996], [-7.558, 0.458, 7.033], [-2.509, 0.465, 7.03], [-5.04, -2.98, 7.047], [-2.515, 2.074, 7.056], [-5.104, 1.179, 9.069], [-7.478, -3.609, 9.064], [-2.656, 2.729, 9.073], [-7.95, -0.602, 9.197], [-2.309, -0.102, 9.272], [-4.955, -2.144, 9.278], [-5.857, 1.086, 11.911], [-7.011, -3.685, 11.839], [-2.691, 2.8, 11.874], [-7.779, -0.923, 12.096], [-5.106, -1.754, 12.692], [-2.647, -0.302, 12.917], [-7.341, -1.074, 14.806], [-4.874, 0.294, 14.722], [-3.048, 2.43, 15.206], [-4.084, -2.548, 15.217], [-2.242, -0.432, 15.744], [-7.323, -4.089, 15.946], [-4.561, 0.228, 17.516], [-2.085, 1.608, 17.78]]}, "structure_relaxed_in_r2scan": {"lattice_angstrom": [[-2.518, 5.035, 0.0], [-7.553, -5.035, 0.0], [-0.472, -1.889, 32.778]], "species": ["Bi", "Bi", "Bi", "Pd", "Bi", "Pd", "Pd", "Bi", "Bi", "C", "C", "C", "C", "C", "C", "C", "C", "C", "C", "C", "C", "C", "C", "C", "C", "C", "C", "C", "C", "C", "C", "C", "C", "C", "C", "C", "C", "C", "C", "C", "C", "C", "C", "C", "C", "C", "C", "C", "C", "C", "C", "C", "C", "C", "C", "C", "C", "C", "C", "C", "C", "C", "C", "C", "C", "C", "C", "C", "C", "C", "C", "C", "C", "C", "C", "C", "C", "C", "C", "C", "C", "C", "C", "C", "C", "C", "C", "C", "C", "C", "C", "C", "C", "C", "C", "C", "C", "C", "C", "C", "C", "C", "C", "C", "C", "C", "C", "C", "C", "C", "C", "C", "C", "C", "C", "C", "C", "C", "C", "C", "C", "C", "C", "C", "C", "C", "C", "C", "C", "C", "C", "C", "C", "C", "C", "C", "C", "C", "C", "C", "C", "C", "C", "C", "C", "C", "C", "C", "C", "C", "C", "C", "C", "C", "C", "C", "C", "C", "C", "C", "C", "C", "C", "C", "C", "C", "C", "C", "C", "Pd", "Pd", "Pd", "Bi", "Bi", "Bi", "Bi", "Bi", "Bi", "Pd", "Pd", "Bi", "Bi", "Pd", "Bi", "Bi", "Pd", "Bi", "Bi", "Pd"], "cartesian_positions_angstrom": [[-7.576, 0.52, -14.741], [-0.942, 0.717, -14.35], [-3.977, -0.792, -14.31], [-6.547, -2.128, -14.225], [-2.891, 3.13, -11.862], [-5.01, -1.204, -11.799], [-2.515, 0.106, -11.725], [-6.186, 1.407, -11.64], [-7.448, -2.444, -11.474], [-2.514, 4.246, -9.755], [-7.509, 0.753, -9.732], [-7.531, -4.182, -9.726], [-5.054, -0.795, -9.725], [-5.069, 0.821, -9.674], [-2.52, 0.761, -9.67], [-2.517, -0.721, -9.675], [-7.55, -0.856, -9.676], [-6.266, -3.865, -8.942], [-3.793, 1.189, -8.938], [-3.789, -1.167, -8.946], [-3.763, 3.885, -8.941], [-1.246, 1.184, -8.929], [-8.82, -1.173, -8.923], [-6.292, -1.181, -8.889], [-6.3, 1.136, -8.852], [-6.29, 2.515, -8.108], [-3.772, 2.532, -8.127], [-1.268, 2.521, -8.115], [-6.274, -2.523, -8.103], [-8.808, 0.001, -7.928], [-3.782, 0.004, -7.916], [-1.244, 0.008, -7.918], [-6.289, -0.018, -7.877], [-7.555, -2.52, -7.187], [-2.52, 2.522, -7.186], [-5.03, 2.521, -7.183], [-5.024, -2.517, -7.177], [-2.514, 0.005, -7.071], [-7.546, -5.031, -7.069], [-7.555, -0.007, -7.059], [-5.026, -0.006, -7.051], [-7.557, -1.28, -6.226], [-2.516, 1.281, -6.235], [-2.513, 3.762, -6.232], [-5.029, 1.274, -6.226], [-2.514, -1.273, -6.233], [-7.555, 1.274, -6.231], [-7.55, -3.758, -6.235], [-5.033, -1.279, -6.223], [-3.772, 3.762, -5.342], [-6.294, 1.274, -5.345], [-6.293, -3.759, -5.341], [-8.813, -1.275, -5.334], [-1.257, 1.273, -5.345], [-3.775, -1.28, -5.341], [-3.772, 1.273, -5.342], [-6.294, -1.274, -5.337], [-1.259, 0.001, -4.457], [-3.776, -0.003, -4.457], [-8.812, 0.004, -4.454], [-6.294, 0.003, -4.456], [-1.26, 2.514, -4.446], [-3.776, 2.516, -4.448], [-6.295, -2.517, -4.444], [-6.292, 2.514, -4.446], [-2.518, 0.0, -3.561], [-2.518, 2.518, -3.561], [-10.071, 0.0, -3.561], [-7.553, -2.518, -3.561], [-7.553, 0.0, -3.561], [-5.036, -2.518, -3.561], [-5.036, 0.0, -3.561], [-5.036, 2.518, -3.561], [-2.518, 1.259, -2.67], [-2.518, 3.777, -2.67], [-7.553, -3.777, -2.67], [-7.553, -1.259, -2.67], [-7.553, 1.259, -2.67], [-5.036, -1.259, -2.67], [-5.036, 1.259, -2.67], [-2.518, -1.259, -2.67], [-3.777, 3.777, -1.78], [-1.259, 1.259, -1.78], [-8.812, -1.259, -1.78], [-6.294, -3.777, -1.78], [-6.294, -1.259, -1.78], [-6.294, 1.259, -1.78], [-3.777, -1.259, -1.78], [-3.777, 1.259, -1.78], [-1.259, 0.0, -0.89], [-1.259, 2.518, -0.89], [-8.812, 0.0, -0.89], [-6.294, -2.518, -0.89], [-6.294, 0.0, -0.89], [-6.294, 2.518, -0.89], [-3.777, 0.0, -0.89], [-3.777, 2.518, -0.89], [-2.518, 2.518, 0.0], [-10.071, 0.0, 0.0], [-7.553, -2.518, 0.0], [-7.553, 0.0, 0.0], [-5.036, -2.518, 0.0], [-5.036, 0.0, 0.0], [-5.036, 2.518, 0.0], [-2.518, 0.0, 0.0], [-2.518, 3.777, 0.89], [-7.553, -3.777, 0.89], [-7.553, -1.259, 0.89], [-7.553, 1.259, 0.89], [-5.036, -1.259, 0.89], [-5.036, 1.259, 0.89], [-2.518, -1.259, 0.89], [-2.518, 1.259, 0.89], [-1.259, 1.259, 1.78], [-8.812, -1.259, 1.78], [-6.294, -3.777, 1.78], [-6.294, -1.259, 1.78], [-6.294, 1.259, 1.78], [-3.777, -1.259, 1.78], [-3.777, 1.259, 1.78], [-3.777, 3.777, 1.78], [-8.812, -2.518, 2.67], [-8.812, 0.0, 2.67], [-6.294, -2.518, 2.67], [-6.294, 0.0, 2.67], [-6.294, 2.518, 2.67], [-3.777, 0.0, 2.67], [-3.777, 2.518, 2.67], [-1.259, 0.0, 2.67], [-10.071, 0.0, 3.561], [-7.553, -2.518, 3.561], [-7.553, 0.0, 3.561], [-5.036, -2.518, 3.561], [-5.036, 0.0, 3.561], [-5.036, 2.518, 3.561], [-2.518, 0.0, 3.561], [-2.518, 2.518, 3.561], [-7.553, 1.258, 4.396], [-7.554, -3.773, 4.403], [-2.519, 1.26, 4.4], [-5.037, 1.258, 4.411], [-7.555, -1.256, 4.508], [-5.04, -1.261, 4.508], [-2.518, 3.774, 4.51], [-2.518, -1.258, 4.515], [-6.287, -3.773, 5.237], [-1.268, 1.266, 5.244], [-6.304, 1.259, 5.247], [-3.768, 1.258, 5.251], [-6.296, -1.262, 5.442], [-8.816, -1.251, 5.448], [-3.781, -1.263, 5.451], [-3.773, 3.772, 5.451], [-8.804, 0.097, 6.257], [-6.281, -2.604, 6.252], [-6.301, 2.423, 6.265], [-1.265, 0.09, 6.248], [-6.305, 0.079, 6.258], [-1.273, 2.442, 6.264], [-3.762, 0.08, 6.265], [-3.766, 2.428, 6.278], [-7.554, -4.5, 6.977], [-7.551, -3.029, 6.974], [-5.036, 1.986, 7.0], [-5.036, 0.514, 6.992], [-7.558, 0.45, 7.044], [-2.504, 0.448, 7.042], [-5.033, -2.964, 7.052], [-2.516, 2.066, 7.08], [-5.149, 0.941, 9.064], [-7.475, -3.509, 9.053], [-2.653, 2.662, 9.103], [-7.815, -0.54, 9.183], [-2.206, -0.117, 9.257], [-4.941, -2.107, 9.25], [-5.768, 1.036, 11.946], [-6.968, -3.691, 11.844], [-2.734, 2.768, 11.898], [-7.748, -0.973, 12.091], [-4.961, -1.724, 12.56], [-2.504, -0.254, 12.834], [-7.476, -1.07, 14.839], [-4.944, 0.29, 14.751], [-3.004, 2.448, 15.16], [-4.103, -2.481, 15.221], [-2.218, -0.368, 15.65], [-7.267, -4.087, 15.787], [-4.802, 0.258, 17.516], [-2.326, 1.57, 17.881]]}}, {"contact_face": "(110)", "contact_strains_percent": [6.7, -5.8], "area_angstrom2": 38.0, "formula": "C120Bi12Pd9", "electron_barrier_eV": 4.27, "hole_barrier_eV": 1.02, "interface_energy_J_per_m2": 4.31, "rough_electron_barriers_at_the_semiconductors_upper_and_lower_faces_from_the_field_in_its_middle_eV": [4.2, 4.35], "k_mesh": [6, 4, 1], "largest_force_eV_per_angstrom": 0.302, "relaxation_settled": true, "thickest_mixed_layer_angstrom": 0.0, "contact_atoms": 21, "contact_atoms_over_3.6_angstrom_from_the_semiconductors": 12, "structure_from_the_learned_potential": {"lattice_angstrom": [[-2.518, 5.035, 0.0], [-5.035, -5.035, 0.0], [3.515, 0.986, 32.125]], "species": ["Bi", "Pd", "Bi", "Bi", "Bi", "Pd", "Pd", "Pd", "C", "C", "C", "C", "C", "C", "C", "C", "C", "C", "C", "C", "C", "C", "C", "C", "C", "C", "C", "C", "C", "C", "C", "C", "C", "C", "C", "C", "C", "C", "C", "C", "C", "C", "C", "C", "C", "C", "C", "C", "C", "C", "C", "C", "C", "C", "C", "C", "C", "C", "C", "C", "C", "C", "C", "C", "C", "C", "C", "C", "C", "C", "C", "C", "C", "C", "C", "C", "C", "C", "C", "C", "C", "C", "C", "C", "C", "C", "C", "C", "C", "C", "C", "C", "C", "C", "C", "C", "C", "C", "C", "C", "C", "C", "C", "C", "C", "C", "C", "C", "C", "C", "C", "C", "C", "C", "C", "C", "C", "C", "C", "C", "C", "C", "C", "C", "C", "C", "C", "C", "Pd", "Pd", "Bi", "Bi", "Bi", "Pd", "Bi", "Bi", "Pd", "Bi", "Bi", "Pd", "Bi"], "cartesian_positions_angstrom": [[-5.082, 0.517, -14.514], [-5.391, -4.546, -14.973], [-1.889, 2.883, -14.313], [-2.556, -1.006, -11.926], [-5.001, -4.124, -11.894], [-4.851, 1.265, -11.807], [-5.217, -1.324, -11.818], [-2.514, 2.466, -11.647], [-5.032, 1.74, -9.734], [-5.037, -1.745, -9.728], [-2.514, -1.694, -9.693], [-5.035, -3.331, -9.674], [-2.521, 1.771, -9.631], [-2.518, 3.255, -9.629], [-3.771, -3.681, -8.92], [-6.285, -1.354, -8.921], [-3.776, -1.351, -8.926], [-3.791, 1.351, -8.919], [-3.781, 3.689, -8.902], [-1.256, 1.343, -8.904], [-3.783, -0.001, -8.109], [-6.289, 0.001, -8.113], [-1.268, 0.001, -8.106], [-3.78, -2.514, -7.911], [-6.288, -2.52, -7.891], [-3.793, 2.516, -7.894], [-5.037, -0.002, -7.176], [-0.004, -0.003, -7.182], [-2.521, -0.001, -7.176], [-2.528, -2.515, -7.051], [-2.526, 2.519, -7.054], [-5.032, -2.515, -7.053], [-2.524, -1.236, -6.225], [-5.035, -1.238, -6.219], [-5.04, 1.241, -6.223], [-2.518, 3.798, -6.222], [-2.517, 1.238, -6.231], [-5.036, -3.799, -6.226], [-6.3, -1.245, -5.335], [-3.776, -1.245, -5.334], [-1.266, -1.24, -5.336], [-6.296, 1.242, -5.336], [-1.262, 1.244, -5.338], [-3.772, 1.244, -5.342], [-3.777, -2.519, -4.45], [-3.777, 2.516, -4.455], [-6.292, -2.519, -4.451], [-6.294, -0.0, -4.44], [-3.778, 0.001, -4.442], [-1.258, 0.003, -4.44], [-2.518, 0.0, -3.561], [-2.518, 2.518, -3.561], [-5.036, -5.036, -3.561], [-5.036, -2.518, -3.561], [-5.036, 0.0, -3.561], [-2.518, -2.518, -3.561], [-2.518, 1.259, -2.67], [-2.518, 3.777, -2.67], [-5.036, -3.777, -2.67], [-5.036, -1.259, -2.67], [-5.036, 1.259, -2.67], [-2.518, -1.259, -2.67], [-1.259, -1.259, -1.78], [-1.259, 1.259, -1.78], [-6.294, -1.259, -1.78], [-6.294, 1.259, -1.78], [-3.777, -1.259, -1.78], [-3.777, 1.259, -1.78], [-1.259, 0.0, -0.89], [-1.259, 2.518, -0.89], [-6.294, 0.0, -0.89], [-3.777, -2.518, -0.89], [-3.777, 0.0, -0.89], [-3.777, 2.518, -0.89], [-2.518, 2.518, 0.0], [-5.036, -5.036, 0.0], [-5.036, -2.518, 0.0], [-5.036, 0.0, 0.0], [-2.518, -2.518, 0.0], [-2.518, 0.0, 0.0], [-2.518, 3.777, 0.89], [-5.036, -3.777, 0.89], [-5.036, -1.259, 0.89], [-5.036, 1.259, 0.89], [-2.518, -1.259, 0.89], [-2.518, 1.259, 0.89], [-1.259, 1.259, 1.78], [-6.294, -1.259, 1.78], [-6.294, 1.259, 1.78], [-3.777, -1.259, 1.78], [-3.777, 1.259, 1.78], [-1.259, -1.259, 1.78], [-1.259, 2.518, 2.67], [-6.294, 0.0, 2.67], [-3.777, -2.518, 2.67], [-3.777, 0.0, 2.67], [-3.777, 2.518, 2.67], [-1.259, 0.0, 2.67], [0.0, 0.0, 3.561], [-5.036, -2.518, 3.561], [-5.036, 0.0, 3.561], [-2.518, -2.518, 3.561], [-2.518, 0.0, 3.561], [-2.518, 2.518, 3.561], [-5.035, 1.255, 4.402], [-2.509, 1.258, 4.403], [-5.048, -3.778, 4.392], [-2.516, 3.778, 4.5], [-5.04, -1.251, 4.508], [-2.516, -1.26, 4.505], [-3.8, -3.78, 5.229], [-3.762, 1.257, 5.234], [-1.254, 1.259, 5.256], [-6.308, -1.253, 5.443], [-3.776, -1.262, 5.441], [-3.769, 3.784, 5.446], [-6.319, 0.098, 6.254], [-3.793, -2.61, 6.239], [-1.254, 0.1, 6.267], [-3.775, 2.425, 6.255], [-3.767, 0.083, 6.244], [-1.276, 2.427, 6.256], [-5.04, 1.958, 6.927], [-5.04, 0.554, 6.924], [-5.048, -2.97, 7.017], [-5.029, -4.544, 7.08], [-2.516, 0.445, 7.037], [-2.537, 2.035, 7.069], [-7.243, 0.189, 9.206], [-2.829, 2.589, 9.12], [-5.168, -1.886, 9.116], [-2.393, -0.161, 9.289], [-5.215, 1.424, 10.858], [-5.558, -3.331, 11.535], [-2.504, 3.758, 11.838], [-4.273, -1.306, 13.058], [-6.094, 0.759, 13.506], [-1.36, 0.899, 14.099], [-4.154, 2.539, 14.688], [-4.473, -2.632, 15.627], [-6.239, -0.378, 16.123]]}, "structure_relaxed_in_r2scan": {"lattice_angstrom": [[-2.518, 5.035, 0.0], [-5.035, -5.035, 0.0], [3.197, 0.887, 32.187]], "species": ["Bi", "Pd", "Bi", "Bi", "Bi", "Pd", "Pd", "Pd", "C", "C", "C", "C", "C", "C", "C", "C", "C", "C", "C", "C", "C", "C", "C", "C", "C", "C", "C", "C", "C", "C", "C", "C", "C", "C", "C", "C", "C", "C", "C", "C", "C", "C", "C", "C", "C", "C", "C", "C", "C", "C", "C", "C", "C", "C", "C", "C", "C", "C", "C", "C", "C", "C", "C", "C", "C", "C", "C", "C", "C", "C", "C", "C", "C", "C", "C", "C", "C", "C", "C", "C", "C", "C", "C", "C", "C", "C", "C", "C", "C", "C", "C", "C", "C", "C", "C", "C", "C", "C", "C", "C", "C", "C", "C", "C", "C", "C", "C", "C", "C", "C", "C", "C", "C", "C", "C", "C", "C", "C", "C", "C", "C", "C", "C", "C", "C", "C", "C", "C", "Pd", "Pd", "Bi", "Bi", "Bi", "Pd", "Bi", "Bi", "Pd", "Bi", "Bi", "Pd", "Bi"], "cartesian_positions_angstrom": [[-5.012, 0.492, -14.536], [-5.443, -4.583, -14.929], [-1.801, 2.927, -14.352], [-2.531, -1.018, -11.912], [-5.005, -4.067, -11.882], [-4.855, 1.261, -11.803], [-5.203, -1.296, -11.813], [-2.499, 2.491, -11.665], [-5.036, 1.731, -9.745], [-5.032, -1.74, -9.746], [-2.521, -1.691, -9.7], [-5.034, -3.343, -9.68], [-2.515, 1.779, -9.638], [-2.521, 3.244, -9.636], [-3.771, -3.694, -8.925], [-6.281, -1.356, -8.935], [-3.78, -1.339, -8.932], [-3.793, 1.349, -8.932], [-3.788, 3.694, -8.915], [-1.25, 1.331, -8.912], [-3.786, 0.003, -8.122], [-6.288, -0.005, -8.126], [-1.258, -0.004, -8.105], [-3.779, -2.512, -7.925], [-6.283, -2.525, -7.906], [-3.793, 2.517, -7.905], [-5.039, 0.004, -7.186], [0.007, -0.004, -7.186], [-2.524, -0.002, -7.184], [-2.527, -2.518, -7.064], [-2.52, 2.516, -7.068], [-5.032, -2.521, -7.064], [-2.524, -1.244, -6.23], [-5.033, -1.242, -6.236], [-5.041, 1.244, -6.227], [-2.519, 3.791, -6.234], [-2.517, 1.243, -6.232], [-5.037, -3.797, -6.233], [-6.294, -1.242, -5.347], [-3.781, -1.241, -5.339], [-1.262, -1.245, -5.343], [-6.3, 1.241, -5.342], [-1.26, 1.242, -5.339], [-3.778, 1.242, -5.343], [-3.776, -2.519, -4.457], [-3.777, 2.516, -4.457], [-6.294, -2.514, -4.458], [-6.294, -0.001, -4.446], [-3.776, 0.001, -4.444], [-1.259, -0.003, -4.444], [-2.518, 0.0, -3.561], [-2.518, 2.518, -3.561], [-5.036, -5.036, -3.561], [-5.036, -2.518, -3.561], [-5.036, 0.0, -3.561], [-2.518, -2.518, -3.561], [-2.518, 1.259, -2.67], [-2.518, 3.777, -2.67], [-5.036, -3.777, -2.67], [-5.036, -1.259, -2.67], [-5.036, 1.259, -2.67], [-2.518, -1.259, -2.67], [-1.259, -1.259, -1.78], [-1.259, 1.259, -1.78], [-6.294, -1.259, -1.78], [-6.294, 1.259, -1.78], [-3.777, -1.259, -1.78], [-3.777, 1.259, -1.78], [-1.259, 0.0, -0.89], [-1.259, 2.518, -0.89], [-6.294, 0.0, -0.89], [-3.777, -2.518, -0.89], [-3.777, 0.0, -0.89], [-3.777, 2.518, -0.89], [-2.518, 2.518, 0.0], [-5.036, -5.036, 0.0], [-5.036, -2.518, 0.0], [-5.036, 0.0, 0.0], [-2.518, -2.518, 0.0], [-2.518, 0.0, 0.0], [-2.518, 3.777, 0.89], [-5.036, -3.777, 0.89], [-5.036, -1.259, 0.89], [-5.036, 1.259, 0.89], [-2.518, -1.259, 0.89], [-2.518, 1.259, 0.89], [-1.259, 1.259, 1.78], [-6.294, -1.259, 1.78], [-6.294, 1.259, 1.78], [-3.777, -1.259, 1.78], [-3.777, 1.259, 1.78], [-1.259, -1.259, 1.78], [-1.259, 2.518, 2.67], [-6.294, 0.0, 2.67], [-3.777, -2.518, 2.67], [-3.777, 0.0, 2.67], [-3.777, 2.518, 2.67], [-1.259, 0.0, 2.67], [0.0, 0.0, 3.561], [-5.036, -2.518, 3.561], [-5.036, 0.0, 3.561], [-2.518, -2.518, 3.561], [-2.518, 0.0, 3.561], [-2.518, 2.518, 3.561], [-5.031, 1.258, 4.402], [-2.511, 1.257, 4.397], [-5.046, -3.776, 4.398], [-2.525, 3.78, 4.511], [-5.04, -1.256, 4.511], [-2.526, -1.256, 4.511], [-3.796, -3.776, 5.229], [-3.753, 1.261, 5.24], [-1.261, 1.26, 5.257], [-6.304, -1.257, 5.448], [-3.782, -1.252, 5.449], [-3.779, 3.787, 5.452], [-6.312, 0.094, 6.261], [-3.787, -2.597, 6.244], [-1.25, 0.096, 6.271], [-3.76, 2.437, 6.266], [-3.763, 0.088, 6.266], [-1.269, 2.433, 6.262], [-5.037, 1.962, 6.923], [-5.039, 0.565, 6.931], [-5.038, -2.955, 7.029], [-5.028, -4.54, 7.079], [-2.506, 0.454, 7.05], [-2.524, 2.052, 7.078], [-7.185, 0.15, 9.157], [-2.799, 2.599, 9.12], [-5.133, -1.924, 9.135], [-2.336, -0.13, 9.302], [-5.189, 1.428, 10.953], [-5.497, -3.382, 11.498], [-2.477, 3.613, 11.87], [-4.314, -1.357, 13.203], [-6.163, 0.717, 13.509], [-1.485, 0.806, 13.995], [-4.224, 2.384, 14.839], [-4.65, -2.828, 15.695], [-6.445, -0.585, 15.994]]}}, {"contact_face": "(111)", "contact_strains_percent": [5.1, -0.6], "area_angstrom2": 50.7, "formula": "C176Bi20Pd9", "electron_barrier_eV": 4.22, "hole_barrier_eV": 1.08, "interface_energy_J_per_m2": 4.53, "k_mesh": [4, 4, 1], "largest_force_eV_per_angstrom": 0.202, "relaxation_settled": true, "thickest_mixed_layer_angstrom": 0.0, "contact_atoms": 29, "contact_atoms_over_3.6_angstrom_from_the_semiconductors": 20, "structure_from_the_learned_potential": {"lattice_angstrom": [[5.035, 5.035, 0.0], [-5.035, 5.035, 0.0], [2.188, -0.747, 35.598]], "species": ["Bi", "Pd", "Pd", "Bi", "Bi", "Pd", "Bi", "Bi", "C", "C", "C", "C", "C", "C", "C", "C", "C", "C", "C", "C", "C", "C", "C", "C", "C", "C", "C", "C", "C", "C", "C", "C", "C", "C", "C", "C", "C", "C", "C", "C", "C", "C", "C", "C", "C", "C", "C", "C", "C", "C", "C", "C", "C", "C", "C", "C", "C", "C", "C", "C", "C", "C", "C", "C", "C", "C", "C", "C", "C", "C", "C", "C", "C", "C", "C", "C", "C", "C", "C", "C", "C", "C", "C", "C", "C", "C", "C", "C", "C", "C", "C", "C", "C", "C", "C", "C", "C", "C", "C", "C", "C", "C", "C", "C", "C", "C", "C", "C", "C", "C", "C", "C", "C", "C", "C", "C", "C", "C", "C", "C", "C", "C", "C", "C", "C", "C", "C", "C", "C", "C", "C", "C", "C", "C", "C", "C", "C", "C", "C", "C", "C", "C", "C", "C", "C", "C", "C", "C", "C", "C", "C", "C", "C", "C", "C", "C", "C", "C", "C", "C", "C", "C", "C", "C", "C", "C", "C", "C", "C", "C", "C", "C", "C", "C", "C", "C", "C", "C", "C", "C", "C", "C", "C", "C", "Bi", "Bi", "Bi", "Bi", "Pd", "Pd", "Bi", "Bi", "Bi", "Bi", "Pd", "Pd", "Bi", "Bi", "Bi", "Bi", "Pd", "Pd", "Bi", "Bi", "Bi"], "cartesian_positions_angstrom": [[-2.762, 3.983, -14.823], [-0.148, 7.755, -13.72], [2.399, 4.138, -13.413], [-0.037, 3.316, -12.084], [-2.309, 6.536, -12.069], [-2.719, 3.806, -11.916], [1.34, 6.237, -11.779], [-0.257, 9.752, -11.575], [-2.531, 3.304, -9.746], [0.02, 3.252, -9.732], [0.034, 6.79, -9.705], [-2.496, 6.818, -9.701], [-0.002, 8.376, -9.672], [-0.002, 1.681, -9.665], [2.506, 6.764, -9.665], [2.547, 3.284, -9.617], [-1.252, 3.673, -8.969], [-1.232, 6.391, -8.941], [1.267, 1.333, -8.923], [1.275, 3.684, -8.934], [-1.262, 1.336, -8.914], [1.266, 8.729, -8.91], [-1.253, 8.723, -8.871], [1.264, 6.408, -8.878], [-1.249, 5.028, -8.136], [-3.767, 5.032, -8.102], [3.775, 5.036, -8.082], [1.25, 5.039, -8.104], [-1.263, 2.522, -7.917], [1.259, 2.509, -7.907], [-1.245, 7.544, -7.895], [1.264, 7.569, -7.893], [-0.001, 5.032, -7.184], [0.003, -0.005, -7.163], [-2.507, 5.038, -7.189], [2.516, 5.04, -7.168], [-0.004, 2.514, -7.071], [-2.516, 7.55, -7.066], [0.009, 7.553, -7.052], [-2.515, 2.522, -7.061], [-0.004, 3.792, -6.233], [-2.514, 6.275, -6.232], [0.004, 6.278, -6.224], [0.0, 8.822, -6.215], [0.001, 1.244, -6.222], [-2.511, 3.8, -6.232], [2.511, 3.79, -6.225], [2.521, 6.278, -6.224], [-3.768, 6.274, -5.338], [-1.258, 3.795, -5.337], [-1.254, 6.272, -5.337], [1.254, 3.794, -5.34], [-1.264, 8.831, -5.335], [1.259, 6.285, -5.338], [3.78, 6.28, -5.338], [-3.772, 3.797, -5.338], [-1.258, 2.519, -4.455], [1.263, 2.517, -4.458], [-1.26, 7.548, -4.453], [1.256, 7.557, -4.457], [-1.256, 5.032, -4.443], [3.775, 5.04, -4.439], [1.257, 5.041, -4.447], [-3.776, 5.037, -4.442], [0.0, 0.0, -3.561], [0.0, 2.518, -3.561], [-2.518, 2.518, -3.561], [-2.518, 5.036, -3.561], [2.518, 2.518, -3.561], [2.518, 5.036, -3.561], [0.0, 5.036, -3.561], [0.0, 7.553, -3.561], [0.0, 1.259, -2.67], [0.0, 3.777, -2.67], [-2.518, 3.777, -2.67], [-2.518, 6.294, -2.67], [2.518, 3.777, -2.67], [2.518, 6.294, -2.67], [0.0, 6.294, -2.67], [0.0, 8.812, -2.67], [-3.777, 3.777, -1.78], [1.259, 1.259, -1.78], [-1.259, 1.259, -1.78], [-1.259, 3.777, -1.78], [-1.259, 6.294, -1.78], [3.777, 3.777, -1.78], [1.259, 3.777, -1.78], [1.259, 6.294, -1.78], [-3.777, 5.036, -0.89], [1.259, 2.518, -0.89], [-1.259, 2.518, -0.89], [-1.259, 5.036, -0.89], [-1.259, 7.553, -0.89], [3.777, 5.036, -0.89], [1.259, 5.036, -0.89], [1.259, 7.553, -0.89], [-2.518, 2.518, 0.0], [-2.518, 5.036, 0.0], [0.0, 0.0, 0.0], [0.0, 2.518, 0.0], [0.0, 5.036, 0.0], [0.0, 7.553, 0.0], [2.518, 2.518, 0.0], [2.518, 5.036, 0.0], [-2.518, 3.777, 0.89], [-2.518, 6.294, 0.89], [0.0, 1.259, 0.89], [0.0, 3.777, 0.89], [0.0, 6.294, 0.89], [0.0, 8.812, 0.89], [2.518, 3.777, 0.89], [2.518, 6.294, 0.89], [-1.259, 1.259, 1.78], [-1.259, 3.777, 1.78], [-3.777, 3.777, 1.78], [1.259, 1.259, 1.78], [1.259, 3.777, 1.78], [1.259, 6.294, 1.78], [-1.259, 6.294, 1.78], [3.777, 3.777, 1.78], [-1.259, 2.518, 2.67], [-1.259, 5.036, 2.67], [-3.777, 5.036, 2.67], [1.259, 2.518, 2.67], [1.259, 5.036, 2.67], [1.259, 7.553, 2.67], [-1.259, 7.553, 2.67], [3.777, 5.036, 2.67], [0.0, 0.0, 3.561], [0.0, 2.518, 3.561], [-2.518, 2.518, 3.561], [-2.518, 5.036, 3.561], [2.518, 2.518, 3.561], [2.518, 5.036, 3.561], [0.0, 5.036, 3.561], [0.0, 7.553, 3.561], [-2.52, 6.308, 4.452], [-0.002, 1.27, 4.45], [0.004, 8.799, 4.446], [-0.003, 6.311, 4.445], [-0.006, 3.76, 4.445], [2.518, 3.762, 4.45], [-2.513, 3.765, 4.451], [2.517, 6.308, 4.444], [-1.252, 6.318, 5.342], [-1.253, 8.792, 5.338], [1.252, 1.279, 5.335], [1.261, 8.797, 5.345], [1.248, 3.753, 5.336], [-1.262, 1.274, 5.345], [-1.258, 3.763, 5.348], [1.259, 6.305, 5.336], [3.777, 5.024, 6.171], [1.253, 5.025, 6.164], [-3.78, 5.048, 6.165], [-1.255, 5.048, 6.175], [-1.249, 7.56, 6.289], [1.246, 2.512, 6.289], [-1.262, 2.518, 6.299], [1.261, 7.548, 6.286], [2.513, 5.025, 7.002], [-2.517, 5.054, 7.005], [5.036, 5.036, 7.021], [-0.001, 5.04, 7.031], [-2.518, 7.548, 7.2], [2.513, 7.557, 7.221], [-0.025, 2.509, 7.236], [0.025, 7.552, 7.224], [2.518, 3.845, 8.0], [-2.516, 3.912, 8.009], [-2.517, 6.222, 8.007], [2.516, 6.168, 8.027], [0.012, 8.905, 8.042], [-0.017, 1.157, 8.044], [0.014, 6.198, 8.047], [-0.014, 3.87, 8.043], [3.777, 4.212, 8.784], [-3.779, 5.87, 8.791], [1.262, 4.17, 8.799], [3.752, 5.746, 8.823], [-1.282, 4.292, 8.834], [-3.753, 4.304, 8.824], [-1.257, 5.894, 8.821], [1.276, 5.766, 8.85], [-0.999, 7.447, 10.697], [0.988, 2.486, 10.704], [-2.439, 3.919, 10.889], [2.211, 5.946, 11.045], [0.068, 4.668, 12.57], [-2.481, 6.044, 12.743], [-1.749, 3.194, 14.17], [-4.934, 4.989, 13.801], [1.792, 3.216, 14.32], [-0.158, 6.646, 14.506], [-2.627, 5.494, 15.56], [-0.086, 1.823, 15.953], [2.452, 5.793, 16.926], [0.532, 9.109, 17.157], [-0.971, 4.105, 17.392], [2.164, 2.357, 17.721], [-0.299, 1.232, 18.733], [2.221, 7.702, 19.03], [-0.225, 6.595, 19.994], [2.841, 4.824, 20.268], [-3.703, 4.88, 20.558]]}, "structure_relaxed_in_r2scan": {"lattice_angstrom": [[5.035, 5.035, 0.0], [-5.035, 5.035, 0.0], [2.333, -0.869, 35.722]], "species": ["Bi", "Pd", "Pd", "Bi", "Bi", "Pd", "Bi", "Bi", "C", "C", "C", "C", "C", "C", "C", "C", "C", "C", "C", "C", "C", "C", "C", "C", "C", "C", "C", "C", "C", "C", "C", "C", "C", "C", "C", "C", "C", "C", "C", "C", "C", "C", "C", "C", "C", "C", "C", "C", "C", "C", "C", "C", "C", "C", "C", "C", "C", "C", "C", "C", "C", "C", "C", "C", "C", "C", "C", "C", "C", "C", "C", "C", "C", "C", "C", "C", "C", "C", "C", "C", "C", "C", "C", "C", "C", "C", "C", "C", "C", "C", "C", "C", "C", "C", "C", "C", "C", "C", "C", "C", "C", "C", "C", "C", "C", "C", "C", "C", "C", "C", "C", "C", "C", "C", "C", "C", "C", "C", "C", "C", "C", "C", "C", "C", "C", "C", "C", "C", "C", "C", "C", "C", "C", "C", "C", "C", "C", "C", "C", "C", "C", "C", "C", "C", "C", "C", "C", "C", "C", "C", "C", "C", "C", "C", "C", "C", "C", "C", "C", "C", "C", "C", "C", "C", "C", "C", "C", "C", "C", "C", "C", "C", "C", "C", "C", "C", "C", "C", "C", "C", "C", "C", "C", "C", "Bi", "Bi", "Bi", "Bi", "Pd", "Pd", "Bi", "Bi", "Bi", "Bi", "Pd", "Pd", "Bi", "Bi", "Bi", "Bi", "Pd", "Pd", "Bi", "Bi", "Bi"], "cartesian_positions_angstrom": [[-2.793, 4.158, -14.829], [-0.198, 7.816, -13.753], [2.363, 4.185, -13.334], [-0.066, 3.437, -12.083], [-2.298, 6.559, -12.044], [-2.733, 3.849, -11.963], [1.302, 6.317, -11.756], [-0.221, 9.874, -11.497], [-2.538, 3.302, -9.747], [0.001, 3.262, -9.762], [0.035, 6.794, -9.72], [-2.503, 6.817, -9.696], [-0.006, 8.406, -9.672], [-0.012, 1.635, -9.691], [2.494, 6.757, -9.674], [2.534, 3.287, -9.61], [-1.261, 3.677, -8.972], [-1.235, 6.386, -8.954], [1.257, 1.331, -8.926], [1.255, 3.691, -8.955], [-1.272, 1.326, -8.914], [1.261, 8.735, -8.903], [-1.256, 8.728, -8.876], [1.256, 6.411, -8.875], [-1.247, 5.032, -8.142], [-3.768, 5.036, -8.103], [3.764, 5.033, -8.089], [1.254, 5.042, -8.114], [-1.264, 2.52, -7.932], [1.252, 2.508, -7.92], [-1.246, 7.541, -7.9], [1.258, 7.569, -7.892], [0.002, 5.034, -7.192], [-0.003, 0.002, -7.172], [-2.51, 5.032, -7.192], [2.512, 5.035, -7.172], [-0.006, 2.52, -7.075], [-2.519, 7.543, -7.07], [0.004, 7.556, -7.051], [-2.514, 2.526, -7.065], [-0.004, 3.793, -6.238], [-2.516, 6.272, -6.235], [-0.002, 6.277, -6.229], [0.0, 8.83, -6.221], [0.003, 1.244, -6.231], [-2.511, 3.795, -6.23], [2.514, 3.788, -6.232], [2.517, 6.284, -6.227], [-3.774, 6.279, -5.342], [-1.258, 3.791, -5.34], [-1.26, 6.279, -5.34], [1.256, 3.791, -5.344], [-1.261, 8.83, -5.339], [1.257, 6.278, -5.341], [3.779, 6.279, -5.341], [-3.774, 3.793, -5.338], [-1.259, 2.517, -4.455], [1.259, 2.518, -4.456], [-1.259, 7.555, -4.454], [1.259, 7.552, -4.454], [-1.258, 5.035, -4.445], [3.775, 5.037, -4.443], [1.259, 5.035, -4.445], [-3.776, 5.036, -4.444], [0.0, 0.0, -3.561], [0.0, 2.518, -3.561], [-2.518, 2.518, -3.561], [-2.518, 5.036, -3.561], [2.518, 2.518, -3.561], [2.518, 5.036, -3.561], [0.0, 5.036, -3.561], [0.0, 7.553, -3.561], [0.0, 1.259, -2.67], [0.0, 3.777, -2.67], [-2.518, 3.777, -2.67], [-2.518, 6.294, -2.67], [2.518, 3.777, -2.67], [2.518, 6.294, -2.67], [0.0, 6.294, -2.67], [0.0, 8.812, -2.67], [-3.777, 3.777, -1.78], [1.259, 1.259, -1.78], [-1.259, 1.259, -1.78], [-1.259, 3.777, -1.78], [-1.259, 6.294, -1.78], [3.777, 3.777, -1.78], [1.259, 3.777, -1.78], [1.259, 6.294, -1.78], [-3.777, 5.036, -0.89], [1.259, 2.518, -0.89], [-1.259, 2.518, -0.89], [-1.259, 5.036, -0.89], [-1.259, 7.553, -0.89], [3.777, 5.036, -0.89], [1.259, 5.036, -0.89], [1.259, 7.553, -0.89], [-2.518, 2.518, 0.0], [-2.518, 5.036, 0.0], [0.0, 0.0, 0.0], [0.0, 2.518, 0.0], [0.0, 5.036, 0.0], [0.0, 7.553, 0.0], [2.518, 2.518, 0.0], [2.518, 5.036, 0.0], [-2.518, 3.777, 0.89], [-2.518, 6.294, 0.89], [0.0, 1.259, 0.89], [0.0, 3.777, 0.89], [0.0, 6.294, 0.89], [0.0, 8.812, 0.89], [2.518, 3.777, 0.89], [2.518, 6.294, 0.89], [-1.259, 1.259, 1.78], [-1.259, 3.777, 1.78], [-3.777, 3.777, 1.78], [1.259, 1.259, 1.78], [1.259, 3.777, 1.78], [1.259, 6.294, 1.78], [-1.259, 6.294, 1.78], [3.777, 3.777, 1.78], [-1.259, 2.518, 2.67], [-1.259, 5.036, 2.67], [-3.777, 5.036, 2.67], [1.259, 2.518, 2.67], [1.259, 5.036, 2.67], [1.259, 7.553, 2.67], [-1.259, 7.553, 2.67], [3.777, 5.036, 2.67], [0.0, 0.0, 3.561], [0.0, 2.518, 3.561], [-2.518, 2.518, 3.561], [-2.518, 5.036, 3.561], [2.518, 2.518, 3.561], [2.518, 5.036, 3.561], [0.0, 5.036, 3.561], [0.0, 7.553, 3.561], [-2.517, 6.31, 4.453], [-0.002, 1.273, 4.45], [0.004, 8.798, 4.45], [0.002, 6.309, 4.449], [-0.003, 3.761, 4.45], [2.517, 3.761, 4.451], [-2.518, 3.764, 4.453], [2.517, 6.307, 4.452], [-1.251, 6.31, 5.339], [-1.251, 8.796, 5.337], [1.252, 1.276, 5.339], [1.26, 8.799, 5.346], [1.251, 3.76, 5.337], [-1.26, 1.273, 5.344], [-1.261, 3.763, 5.345], [1.258, 6.306, 5.344], [3.778, 5.029, 6.176], [1.255, 5.026, 6.177], [-3.78, 5.044, 6.178], [-1.256, 5.043, 6.178], [-1.251, 7.552, 6.282], [1.25, 2.518, 6.284], [-1.262, 2.517, 6.297], [1.261, 7.552, 6.296], [2.518, 5.021, 7.011], [-2.518, 5.052, 7.014], [5.034, 5.034, 7.04], [-0.0, 5.035, 7.041], [-2.518, 7.551, 7.191], [2.517, 7.554, 7.224], [-0.023, 2.518, 7.231], [0.02, 7.552, 7.226], [2.517, 3.832, 7.998], [-2.518, 3.91, 8.014], [-2.519, 6.236, 8.002], [2.515, 6.162, 8.02], [0.016, 8.896, 8.047], [-0.02, 1.171, 8.055], [0.018, 6.204, 8.044], [-0.016, 3.863, 8.049], [3.775, 4.167, 8.793], [-3.781, 5.903, 8.8], [1.262, 4.156, 8.803], [3.744, 5.759, 8.853], [-1.285, 4.287, 8.854], [-3.752, 4.289, 8.847], [-1.256, 5.917, 8.817], [1.284, 5.782, 8.852], [-1.012, 7.479, 10.638], [1.06, 2.524, 10.649], [-2.497, 3.939, 10.853], [2.366, 6.025, 10.923], [0.273, 4.607, 12.64], [-2.343, 5.951, 12.748], [-1.582, 3.186, 14.184], [-4.85, 5.006, 13.901], [1.961, 3.111, 14.357], [-0.043, 6.547, 14.569], [-2.561, 5.49, 15.532], [0.018, 1.819, 16.04], [2.549, 5.858, 17.047], [0.684, 9.14, 17.341], [-0.938, 4.077, 17.458], [2.298, 2.398, 17.806], [-0.186, 1.313, 18.85], [2.331, 7.682, 19.233], [-0.137, 6.604, 20.109], [2.965, 4.787, 20.366], [-3.728, 4.872, 20.715]]}}], "notes_on_the_results": {"notes": ["the search could add or remove atoms at the chemical potentials given, as if from a reservoir, and the interface energy includes what that gained; had the two crystals been their only source, with pure elements left over, the same cells would give 4.50 J/m², or less if those elements reacted in turn"]}, "run_times": ["structure search with the learned potential PET-MAD, 3 runs (141 to 205 atoms): 818 to 1,369 s each on 16 vCPUs (AMD EPYC).", "r²SCAN relaxation in our DFT code, 3 runs (141 to 205 atoms): 169 to 445 s each on 16 vCPUs (AMD EPYC).", "r²SCAN single point in our DFT code (189 atoms): 864 s on 16 vCPUs (Intel Xeon).", "r²SCAN single point in our DFT code, 2 runs (141 to 205 atoms): 155 to 158 s each on 16 vCPUs (AMD EPYC, Intel Xeon)."]}